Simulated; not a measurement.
{"formula": "Sr4N2HI", "space_group": "R-3m", "property": "spin–orbit splittings at the band edges", "method": {"name": "r²SCAN with spin–orbit coupling", "program": "dft", "known_error": "In our tests on 11 semiconductors with no atom heavier than tellurium, r²SCAN's split-off energies were typically 5% under the measured ones (in Carrier and Wei, arXiv:cond-mat/0403409), while its gaps are usually too narrow, and its spin splittings have had only one test against measurement (Sakano et al., arXiv:1205.3005)."}, "notes": ["The bands, and so the gap, were made self-consistent with spin–orbit coupling, with no atom moved.", "The crystal has an inversion, which with time reversal keeps every level twofold, so no band's spins are split.", "Coordinates of k are in the reciprocal axes of the conventional cell.", "The remaining notes are on the crystal's structure and ground state.", "The gap in r²SCAN is typically 20 to 30% too narrow, by our tests."], "values": {"r²SCAN_gap_without_the_coupling_eV": 2.28, "r²SCAN_gap_with_the_coupling_eV": 2.27, "valence_top_at": "near k = (0, 0.5, 0.75)", "conduction_bottom_at": "zone-boundary point k = (0.5, 0, 0.5)", "valence_spin_splitting_meV": 0, "valence_spin_splitting_coefficient_α_eV_Å": 0, "conduction_spin_splitting_meV": 0, "conduction_spin_splitting_coefficient_α_eV_Å": 0}, "structure": {"cell": {"a": 3.922, "c": 42.112}, "sites": [["Sr", "6c", 0, 0, 0.1051], ["Sr", "6c", 0, 0, 0.3752], ["N", "6c", 0, 0, 0.2598], ["H", "3a", 0, 0, 0], ["I", "3b", 0, 0, 0.5]], "relaxed_in": "r²SCAN", "starting_structure": "a calculated one, made by putting other elements into a structure from the Materials Project or the Crystallography Open Database and relaxing it with the learned potential PET-OMat"}, "ground_state": {"method": "r²SCAN", "program": "dft", "energy_above_hull_meV_per_atom": 12, "magnetic_order": "none"}, "notes_on_the_results": {"notes": ["Without the coupling, neither edge is a threefold level that lies clear of the other bands, so no split-off energy is given."]}, "run_times": {"this_property": ["r²SCAN+SOC single point with band energies (8 atoms, 64 k-points, with a search for the band edges over many further k-points): 11 s on 16 vCPUs (Intel Xeon)."]}}